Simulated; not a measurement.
{"material": "amorphous SiO₂/largely crystalline HfO₂ with an oxide layer of 75% Dy and 25% Ta", "family": "dipole layers between amorphous silica and largely crystalline hafnia", "design": {"dopant": "Dy", "codopant": "Ta", "share": 25}, "added_cations_1e14_per_cm2": {"Dy": 5.44, "Ta": 1.81}, "method": "Learned potentials made this structure. NEP89 quenched the two films, and PET-MAD relaxed them, and then, with every mass set to 25 u, melted the middle of the stack at 5000 K, held it at 3200 K for 4.5 ps, cooled it to 1400 K in 9 ps and then to 100 K, and relaxed it. r²SCAN in our DFT code at 500 eV (PAW, Γ point, dipole correction) then relaxed it for up to 12 steps, towards 0.12 eV/Å. Atoms tagged 0 stayed where the potentials put them, and those tagged 2 moved as one body. The undoped stacks' and crystalline oxides' values were calculated beforehand in our DFT code, with the same PAW files. A threshold shift is the vacuum step of a blank, which is the same stack with a layer of HfO₂, less this stack's. The learned potential is poor for open 4f shells, so it melted Y in place of Dy, and only the DFT relaxation tells the two apart. There Dy is trivalent, with its 4f electrons held in the core, so their levels are left out of the gap.", "check_against_measurements": "This method missed its check: for six elements, differences between mean shifts were 0.32 V off, where 0.25 was allowed and predicting no change gives 0.44. That supports a large change's direction, and not its size. The other quantities are unchecked. Measured with Dy alone, in other stacks: about −0.25 V from a 1 nm cap, of which an unknown share reached the interface (Van Elshocht et al., Journal of Vacuum Science and Technology B 27, 209, 2009).", "limits": "There is no silicon channel, gate metal or fixed charge, and the layer was put at the interface by hand. The potentials have no explicit long-range electrostatics. PET-MAD's energies favour large dipoles more than r²SCAN's do, so it probably exaggerates differences between layers. The slab's free faces can set its gap. The melt's height is fixed by an assumed volume for each oxide, which the added thickness mostly repeats.", "note": "This is one small glass. Its step scatters from glass to glass by 0.6 to 1.2 V, depending on the layer, so only the mean of many is a prediction. A state's shares are as our DFT code divides it among the atoms, and another division would give other shares.", "caution": "Some of these results are doubtful; see the notes after them.", "zero_of_the_shifts": "The blank only adds HfO₂ to HfO₂, which should shift nothing, yet its vacuum step lies 0.26 ± 0.05 V from that of the stack with no layer, for an unknown cause. So the zero of these shifts is unsure by about that much, and those from the blank were mostly more negative than the measured ones.", "threshold_shift_of_all_cells_V": {"mean": -0.302, "standard_error": 0.072, "cells": 127, "mean_from_the_stack_with_no_layer": -0.039}, "r2SCAN": {"vacuum_step_hafnia_less_silica_eV": -1.881, "slab_gap_eV": 4.327, "highest_filled_state_shares": {"O": 0.95, "Si": 0.01, "Hf": 0.02, "Dy": 0.02, "Ta": 0.0}, "lowest_empty_state_shares": {"O": 0.34, "Si": 0.02, "Hf": 0.07, "Dy": 0.0, "Ta": 0.56}, "threshold_shift_V": 0.288, "largest_force_left_eV_per_angstrom": 0.097, "dopants": {"Dy": {"effective_coordination_number": 6.0, "oxygen_bond_angstrom": 2.276, "share_of_its_oxygens_on_Si": 0.1, "share_of_its_oxygens_on_Hf": 0.87}, "Ta": {"effective_coordination_number": 3.99, "oxygen_bond_angstrom": 1.855, "share_of_its_oxygens_on_Si": 0.29, "share_of_its_oxygens_on_Hf": 0.29}}, "Si_O_Si_bridges": 44, "oxygens_on_one_Si": 8, "O_O_bonds": 0}, "structure_from_the_learned_potentials": {"cell_angstrom": [10.5, 10.5, 29.0], "elements": "O O O Si O Si O Si O O O Si Si O Si O Si O O Si O O O Si Si O O O Si Si O Si O Si O Si O Si O Si O O Si O Si O O O O Si O O O O O O O O O O Si O Si O Si O O O O O Si O O O O O Hf O Hf Hf Hf Hf O O O O Hf O O Hf O O Hf O O Hf O O Hf O O O Hf O O O O Hf O Hf Hf O O O Hf O Hf O Hf O Hf O O Hf O O O O O O O O O O Hf Hf O Hf O Hf O O Hf O O Dy O Ta O Ta O O O O Dy O O O Dy O O Dy O Dy Dy O", "tags": "0001011001011100000101101101110001101010100110110100101011000011010100011111211122112121222222122211211121212212221112121112222121121121221221121111111111111111111111", "positions_angstrom": [[5.747, 2.725, 7.545], [1.735, 3.892, 5.576], [0.318, 4.396, 7.722], [6.198, 3.161, 9.003], [6.294, 5.914, 7.405], [4.832, 4.142, 11.414], [1.77, 3.734, 9.816], [0.259, 4.372, 6.095], [9.318, 0.576, 5.314], [5.67, 7.315, 14.623], [5.131, 6.697, 5.309], [9.467, 5.972, 14.025], [0.706, 4.822, 9.234], [2.27, 1.399, 11.349], [8.843, 1.992, 5.974], [10.344, 5.91, 5.692], [7.461, 5.685, 8.507], [9.013, 8.357, 5.954], [1.593, 8.544, 7.678], [6.33, 9.986, 12.993], [6.5, 4.325, 5.354], [5.657, 8.902, 9.63], [9.317, 7.664, 20.015], [5.953, 2.95, 5.956], [1.514, 7.978, 9.207], [6.287, 8.467, 12.069], [3.918, 0.04, 8.541], [9.901, 4.687, 10.213], [9.692, 3.946, 11.663], [4.226, 8.95, 8.884], [9.634, 3.344, 5.485], [9.035, 6.769, 6.156], [1.346, 0.962, 8.347], [2.009, 2.974, 11.269], [5.948, 3.159, 12.099], [6.416, 5.857, 5.775], [0.392, 8.734, 10.085], [2.049, 9.017, 6.196], [6.69, 1.925, 9.892], [10.226, 0.905, 8.378], [7.112, 6.671, 9.828], [4.352, 7.884, 7.648], [3.193, 3.701, 6.304], [1.273, 6.364, 9.242], [6.866, 8.194, 10.445], [0.735, 9.336, 5.338], [2.994, 8.38, 9.804], [5.097, 5.708, 11.826], [9.304, 1.963, 7.544], [7.065, 2.138, 11.461], [8.743, 6.346, 7.729], [9.842, 10.011, 7.651], [0.638, 3.346, 12.113], [4.4, 3.028, 5.391], [8.266, 8.98, 10.375], [3.531, 5.275, 6.785], [5.041, 3.986, 9.796], [3.338, 3.743, 11.862], [7.236, 1.981, 5.639], [2.794, 10.474, 6.303], [9.833, 9.723, 6.051], [7.792, 6.409, 5.201], [9.705, 9.705, 10.673], [8.532, 2.802, 11.633], [3.943, 6.858, 6.411], [9.754, 0.662, 9.906], [7.516, 4.09, 8.824], [8.266, 5.685, 15.066], [2.828, 7.73, 5.598], [3.059, 2.506, 7.426], [2.815, 0.906, 7.656], [6.914, 0.648, 12.027], [2.714, 10.398, 19.464], [8.88, 8.864, 16.11], [0.694, 2.206, 17.748], [0.365, 5.48, 14.733], [0.565, 5.306, 23.369], [5.91, 2.489, 20.087], [9.541, 9.436, 14.178], [0.553, 6.217, 19.624], [2.316, 7.97, 22.264], [7.564, 5.307, 23.369], [2.501, 5.188, 19.415], [2.374, 7.197, 16.198], [7.565, 6.559, 21.785], [5.837, 7.668, 20.181], [9.314, 7.97, 22.267], [0.402, 7.324, 17.99], [7.562, 3.835, 21.981], [5.811, 2.719, 22.271], [0.563, 9.085, 21.981], [9.312, 4.159, 23.796], [7.565, 0.054, 23.375], [7.562, 1.308, 21.793], [7.797, 4.669, 17.822], [0.564, 0.053, 23.375], [5.819, 9.407, 23.796], [2.314, 4.157, 23.798], [2.204, 3.603, 18.198], [2.313, 2.501, 20.073], [7.567, 9.088, 21.978], [0.236, 9.977, 18.002], [7.409, 1.148, 19.723], [7.44, 9.901, 14.16], [5.809, 1.351, 23.747], [5.625, 10.496, 19.638], [2.312, 6.599, 23.736], [9.371, 3.588, 18.485], [5.814, 6.602, 23.739], [4.063, 5.306, 23.367], [5.92, 8.923, 18.405], [4.06, 3.833, 21.979], [9.312, 9.405, 23.799], [9.316, 1.349, 23.747], [1.101, 0.784, 15.837], [9.291, 2.162, 20.051], [6.78, 6.413, 16.038], [2.311, 1.347, 23.75], [5.986, 3.53, 17.604], [5.811, 4.161, 23.793], [4.047, 1.309, 19.694], [6.06, 2.17, 16.068], [4.267, 7.795, 18.152], [2.312, 2.716, 22.274], [0.564, 6.558, 21.784], [4.064, 6.559, 21.784], [2.316, 9.404, 23.794], [2.712, 10.488, 16.736], [9.316, 6.6, 23.741], [5.562, 4.974, 16.34], [2.228, 7.619, 20.092], [0.564, 1.306, 21.792], [2.638, 4.226, 16.338], [7.736, 2.163, 18.003], [9.312, 2.718, 22.273], [4.088, 6.47, 19.68], [4.061, 1.307, 21.792], [5.817, 7.97, 22.265], [7.906, 10.011, 18.577], [4.066, 0.054, 23.374], [4.068, 9.086, 21.98], [1.029, 9.72, 14.535], [9.33, 8.562, 18.001], [0.564, 3.833, 21.982], [7.283, 7.441, 17.796], [7.465, 6.059, 19.635], [9.22, 5.064, 12.714], [2.142, 5.681, 15.304], [3.405, 8.332, 12.688], [4.589, 7.042, 13.107], [4.082, 2.533, 18.026], [0.467, 4.717, 18.069], [9.621, 0.846, 15.31], [9.553, 7.518, 13.658], [2.484, 10.413, 12.888], [5.432, 5.096, 19.135], [9.379, 4.923, 19.976], [5.737, 9.934, 16.72], [0.756, 0.87, 19.592], [4.863, 10.411, 13.574], [3.349, 5.832, 13.878], [7.67, 0.544, 16.28], [2.448, 1.45, 14.549], [2.224, 8.705, 17.926], [4.39, 0.874, 15.617], [9.954, 9.962, 12.234]]}, "structure_after_r2SCAN": {"cell_angstrom": [10.5, 10.5, 29.0], "elements": "O O O Si O Si O Si O O O Si Si O Si O Si O O Si O O O Si Si O O O Si Si O Si O Si O Si O Si O Si O O Si O Si O O O O Si O O O O O O O O O O Si O Si O Si O O O O O Si O O O O O Hf O Hf Hf Hf Hf O O O O Hf O O Hf O O Hf O O Hf O O Hf O O O Hf O O O O Hf O Hf Hf O O O Hf O Hf O Hf O Hf O O Hf O O O O O O O O O O Hf Hf O Hf O Hf O O Hf O O Dy O Ta O Ta O O O O Dy O O O Dy O O Dy O Dy Dy O", "tags": "0001011001011100000101101101110001101010100110110100101011000011010100011111211122112121222222122211211121212212221112121112222121121121221221121111111111111111111111", "positions_angstrom": [[5.747, 2.725, 7.545], [1.735, 3.892, 5.576], [0.318, 4.396, 7.722], [6.234, 3.114, 8.995], [6.294, 5.914, 7.405], [4.896, 4.062, 11.384], [1.861, 3.669, 9.786], [0.259, 4.372, 6.095], [9.318, 0.576, 5.314], [6.199, 7.099, 14.48], [5.131, 6.697, 5.309], [9.927, 5.72, 13.964], [0.784, 4.764, 9.228], [2.504, 1.312, 11.339], [8.843, 1.992, 5.974], [10.344, 5.91, 5.692], [7.461, 5.685, 8.507], [9.013, 8.357, 5.954], [1.593, 8.544, 7.678], [6.548, 9.871, 12.97], [6.5, 4.325, 5.354], [5.647, 8.897, 9.637], [9.657, 7.133, 19.888], [5.953, 2.95, 5.956], [1.534, 7.937, 9.193], [6.454, 8.394, 12.019], [3.918, 0.04, 8.541], [9.989, 4.586, 10.209], [9.795, 3.776, 11.618], [4.221, 8.95, 8.879], [9.634, 3.344, 5.485], [9.035, 6.769, 6.156], [1.346, 0.962, 8.347], [2.131, 2.866, 11.221], [6.007, 3.063, 12.061], [6.416, 5.857, 5.775], [0.385, 8.671, 10.042], [2.049, 9.017, 6.196], [6.748, 1.857, 9.845], [10.226, 0.905, 8.378], [7.131, 6.662, 9.811], [4.352, 7.884, 7.648], [3.193, 3.701, 6.304], [1.333, 6.317, 9.237], [6.905, 8.19, 10.367], [0.735, 9.336, 5.338], [2.998, 8.376, 9.81], [5.271, 5.627, 11.685], [9.304, 1.963, 7.544], [7.128, 2.05, 11.415], [8.743, 6.346, 7.729], [9.842, 10.011, 7.651], [0.72, 3.115, 12.026], [4.4, 3.028, 5.391], [8.273, 8.995, 10.203], [3.531, 5.275, 6.785], [5.037, 3.87, 9.774], [3.394, 3.724, 11.859], [7.236, 1.981, 5.639], [2.794, 10.474, 6.303], [9.833, 9.723, 6.051], [7.792, 6.409, 5.201], [9.71, 9.656, 10.6], [8.596, 2.689, 11.573], [3.943, 6.858, 6.411], [9.795, 0.646, 9.911], [7.516, 4.09, 8.824], [8.917, 5.44, 15.197], [2.828, 7.73, 5.598], [3.059, 2.506, 7.426], [2.815, 0.906, 7.656], [7.019, 0.56, 11.992], [3.074, 9.903, 19.35], [9.085, 8.402, 15.982], [1.094, 1.718, 17.648], [0.91, 5.177, 14.411], [0.916, 4.734, 23.268], [6.225, 1.964, 20.03], [9.801, 9.168, 14.067], [0.893, 5.723, 19.511], [2.667, 7.399, 22.164], [7.915, 4.735, 23.268], [2.848, 4.681, 19.332], [2.712, 6.898, 16.046], [7.916, 5.987, 21.685], [6.183, 7.132, 20.083], [9.665, 7.398, 22.167], [0.735, 6.838, 17.868], [7.914, 3.263, 21.881], [6.162, 2.148, 22.171], [0.914, 8.514, 21.881], [9.664, 3.587, 23.696], [7.917, -0.517, 23.274], [7.913, 0.737, 21.693], [8.188, 4.184, 17.773], [0.915, -0.518, 23.275], [6.17, 8.836, 23.696], [2.665, 3.585, 23.698], [2.584, 3.138, 18.088], [2.683, 1.989, 19.961], [7.918, 8.516, 21.877], [0.558, 9.505, 17.862], [7.742, 0.655, 19.628], [7.684, 9.711, 14.094], [6.16, 0.779, 23.647], [5.974, 9.981, 19.6], [2.663, 6.027, 23.636], [9.724, 3.092, 18.426], [6.165, 6.03, 23.638], [4.414, 4.735, 23.267], [6.244, 8.446, 18.342], [4.412, 3.262, 21.878], [9.663, 8.834, 23.699], [9.667, 0.777, 23.647], [1.386, 0.355, 15.842], [9.647, 1.632, 19.956], [7.272, 6.162, 15.868], [2.662, 0.775, 23.649], [6.384, 3.176, 17.417], [6.162, 3.589, 23.693], [4.41, 0.817, 19.584], [6.428, 1.799, 15.927], [4.603, 7.306, 18.07], [2.663, 2.145, 22.173], [0.915, 5.986, 21.683], [4.415, 5.988, 21.683], [2.668, 8.833, 23.694], [2.984, 9.97, 16.631], [9.668, 6.028, 23.64], [6.113, 4.663, 16.154], [2.565, 7.099, 19.99], [0.915, 0.735, 21.691], [3.096, 3.946, 16.331], [8.034, 1.702, 17.936], [9.663, 2.147, 22.172], [4.436, 5.965, 19.574], [4.412, 0.736, 21.691], [6.168, 7.399, 22.164], [8.252, 9.523, 18.502], [4.417, -0.518, 23.274], [4.42, 8.515, 21.88], [1.293, 9.487, 14.307], [9.654, 8.082, 17.85], [0.915, 3.262, 21.881], [7.63, 6.99, 17.729], [7.83, 5.575, 19.525], [9.374, 4.845, 12.733], [2.607, 5.348, 15.201], [3.681, 8.13, 12.767], [4.961, 6.903, 13.059], [4.44, 1.994, 17.847], [0.818, 4.21, 17.988], [9.898, 0.42, 15.356], [9.959, 7.258, 13.558], [2.838, 10.288, 12.879], [5.755, 4.596, 18.967], [9.739, 4.407, 19.908], [6.0, 9.544, 16.726], [1.121, 0.377, 19.484], [5.095, 10.245, 13.6], [3.939, 5.553, 13.92], [7.926, 0.136, 16.229], [2.734, 1.185, 14.641], [2.561, 8.221, 17.853], [4.646, 0.568, 15.702], [9.871, 9.817, 12.176]]}, "notes_on_the_results": {"known_limit": "Where our DFT code holds a lanthanide's 4f shell in the core, it uses pslibrary's PAW files with an added f projector. That projector was set by agreement with VASP, so a repeat in VASP isn't wholly independent. "}, "run_times": ["melt and quench of 2 cells with the learned potential PET-MAD, 64 runs (166 atoms): 2,088 to 6,981 s each on 4 vCPUs (AMD EPYC, Intel Xeon).", "r²SCAN relaxation in our DFT code, 127 runs (166 atoms): 126 to 1,321 s each on 16 vCPUs (AMD EPYC, Intel Xeon).", "HSE06 single point in our DFT code, 4 runs (166 atoms): 553 to 970 s each on 16 vCPUs (AMD EPYC, Intel Xeon)."]}